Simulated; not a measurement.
{"formula": "Ca2LaMoO6", "space_group": "P-1", "property": "effective masses", "method": {"name": "r²SCAN+U without spin–orbit coupling or phonons, as the bare bands' conductivity masses, averaged over each edge's carriers at 300 K", "program": "The DFT code and BoltzTraP2 26.3.1"}, "notes": ["A carrier's mass is the harmonic mean over directions.", "The distance to the next band is the least at one k-point, among the states within 0.1 eV of the edge.", "The moments are held in their order, which a real crystal may have lost at 300 K. Another order, even of nearly the same energy, can halve or double a heavy mass.", "Values are capped at 50 mₑ. A heavier mass is only rough, and the interpolation's noise can make it far too light.", "These masses can depend strongly on the U, and with the same U two codes differed by a quarter in one of our tests. Real carriers in such a crystal may hop as small polarons, which are left out.", "The remaining notes are on the crystal's structure and ground state.", "The gap in r²SCAN+U may be too narrow, but a U on Mo or W can also open a gap in a crystal that is really a metal.", "r²SCAN+U can choose the wrong magnetic order, or give one to a crystal that really has none.", "A U can give moments to a compound with one d electron that really has none, as it does the metal SrVO₃, and VO₂, whose ions really pair."], "caution": "Some of these results are doubtful; see the notes after them.", "structure": {"cell": {"a": 5.597, "b": 5.608, "c": 6.354, "alpha": 90.33, "beta": 115.72, "gamma": 119.41}, "sites": [["Ca", "2i", 0.4031, 0.1967, 0.6074], ["La", "1a", 0, 0, 0], ["Mo", "1g", 0, 0.5, 0.5], ["O", "2i", 0.0684, 0.2339, 0.6974], ["O", "2i", 0.1265, 0.3834, 0.3039], ["O", "2i", 0.4603, 0.8278, 0.7032]], "relaxed_in": "r²SCAN+U (U = 2.7 eV on Mo)", "starting_structure": "a calculated one from the Alexandria database"}, "values": {"electron_mass_mₑ": 3.0, "electron_masses_by_direction_mₑ": {"at 7° from b": 1.6, "at 7° from c": 3.8, "normal to the bc plane": 9.4}, "electron_density_of_states_mass_mₑ": 5.2, "effective_density_of_conduction_states_at_300_K_per_cm3": 3e+20, "distance_to_the_next_conduction_band_of_its_spin_eV": 0.04, "hole_mass_mₑ": 7.5, "hole_masses_by_direction_mₑ": {"at 5° from [101]": 3.4, "at 9° from [110]": 11, "at 7° from [1−1−1]": "over 50"}, "hole_density_of_states_mass_mₑ": 9.9, "effective_density_of_valence_states_at_300_K_per_cm3": 7.9e+20, "distance_to_the_next_valence_band_of_its_spin_eV": 1.56}, "ground_state": {"method": "r²SCAN+U", "program": "dft", "energy_above_hull_meV_per_atom": 96, "magnetic_order": "antiferromagnetic"}, "notes_on_the_results": {"notes": ["Holes: 3.43 mₑ at 5° from [101], 10.8 at 9° from [110] and 70 at 7° from [1−1−1], with a harmonic mean of 7.53. Their density-of-states mass, with all bands and valleys, is 9.93 mₑ. At the edge's own wavevector, the next band of its spin lies 1.81 eV lower. Among the states within 0.1 eV of the edge, that vertical distance falls to about 1.56 eV.", "The magnetic cell is twice as large as the crystal's primitive cell. That folds the bands, so the next band can be the same one, brought from another wavevector."], "on_the_method": {"known_error": "We have no test on magnets or on bands as narrow as its electrons' and holes', whose masses depend strongly on the functional and the U, and whose real carriers often hop as small polarons."}}, "run_times": {"this_property": ["r²SCAN+U single point with band energies, 6 runs (20 atoms, 162 k-points, spin-polarised): from 21 s (bands at 1 k-point) to 53 s (bands at 320 k-points) on 16 vCPUs (AMD EPYC), summing to 4.4 min.", "BoltzTraP2, band interpolation and Boltzmann transport (20 atoms, 6 bands, 600 irreducible k-points): 8 s on 4 vCPUs (AMD EPYC).", "Together these used 71 vCPU-minutes."]}}